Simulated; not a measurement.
{"material": "ZrO2 with Er on 6.25% of the cation sites and compensating vacancies on 1.56% of the O sites, as a (001) film at -2% biaxial strain", "wanted": "its permittivity, stiffness and piezoelectric constants", "series": ["ZrO2 with 2 X on cation sites and 1 anion vacancy, in a cell of 32 formula units, as a (001) film at -2% strain: the element X changes", "Fluorite oxides with 2 Er on cation sites and 1 anion vacancy, in a cell of 32 formula units, as a (001) film at -2% strain: the host changes", "ZrO2 with 2 Er on cation sites and 1 anion vacancy, in a cell of 32 formula units, as a (001) film: the strain changes"], "method": "Plane-wave PAW DFT in our DFT code, at 0 K, in a neutral periodic cell of 32 formula units, Zr30Er2O63, with a smooth cutoff centred at 570 eV (510 in HSE06). Structures were searched with the learned potential PET-MAD, and relaxed on the forces of r²SCAN+rVV10. The cations are in one fixed quasi-random arrangement. Vacancies and guest anions are on the lowest sites that a search of each stress-free phase found. The search for the tetragonal phase leans against forms in which Hf and Zr lose their eighth bond, so such a form can lie lower. The film is a bulk cell with no surfaces, whose plane is held at this strain from the same composition's stress-free polar phase (positive is tensile). It can stretch and shear out of that plane. The other phases are clamped to that plane, each in the lowest of the orientations that fit it best. One that wasn't found may last in an orientation that fits less well. The 4f shell of Er is held in the core. Values in r²SCAN, PBEsol and LDA are each relaxed again in that functional, on its own lattice. Gaps are between the last filled and the first empty level on four k-points that include Γ, after a search for lower electronic states, and HSE06's are on the r²SCAN+rVV10 structures. Optical permittivities and Born charges are by perturbation theory, on k-points that our DFT code refines. The ions' harmonic response, the stiffness and the Berry phases are by finite differences on the k-point (¼, ¼, ¼).", "definitions": "Permittivities are relative and at fixed strain, stiffnesses are at fixed field, and piezoelectric constants are the proper ones. All are those of one domain, with no part from moving walls, hopping defects or a change of phase. Axes 1, 2 and 3 are x, y and z, which lie along or near each cell's a, b and c. In the polar phase a is the long axis, and c points along the polarisation as counted from the fluorite structure. The tetragonal phase has a cell like the fluorite's, and its fourfold axis is that of its largest shift, which is usually a. d33f is along the normal of the film, with the plane across it clamped. A mean is a third of the trace. Stiffnesses are the slopes of the stress in the strained state, and C13 is that of σ3. The effective polar frequency is that at which one vibration with all the Born charges' strength would give the ions' part of the permittivity. The shifts are means along axis 3, for a field or a strain along it, and linearity is tested only there. Coordinations are Hoppe's effective ones.", "known_errors": ["Mean errors of r²SCAN+rVV10 against measurements at room temperature, with marks that were set beforehand: monoclinic and polar fluorites' static permittivity, 17% on 4 values (mark 25%); bulk yttria-stabilised zirconia's static permittivity, 21% on 4 values (mark 20%) and 44% on 1 change with doping, which misses; doped tetragonal and cubic films' static permittivity, 41% on 6 values (mark 25%), which misses; yttria-stabilised zirconia's optical permittivity, 9% on 1 value (mark 10%).", "For HfO2 and its alloys alone, the sizes were off by these amounts: static permittivity −31 to +145% (8 values).", "For ZrO2 and its alloys alone, the sizes were off by these amounts: static permittivity −11 to +27% (6 values); optical permittivity +9% (1 value).", "Laboratories differ by up to about half on these permittivities. Stiffnesses, piezoelectric constants, strained films and uncompensated vacancies weren't checked against measurements.", "Against denser k-meshes, in one or two doped cells, the semilocal permittivities, stiffnesses and e33 moved by 0.2% at most, and the shears' e by under 2%, but the one k-point splits tetragonal HfO2's two equal principal values by up to 6%.", "In 16 polar cells VASP, along our DFT code's patterns of shifts, differed on average by 2.9% in the ions' part of ε33, 3.7% in e33 and 0.6% in C33.", "In 3 doped hafnias, the standard deviation between two or three quasi-random arrangements was 0 to 2% in the monoclinic phase's mean static permittivity, 1 to 5% in the polar one's, 18 to 39% in the tetragonal one's and 7 to 43% in e33.", "In 5 doped zirconias, the standard deviation between two or three quasi-random arrangements was 0 to 1% in the monoclinic phase's mean static permittivity, 1 to 10% in the polar one's, 2 to 7% in the tetragonal one's and 3 to 32% in e33."], "doubts": ["Some of these results are doubtful; see the notes after them."], "phases": {"polar orthorhombic (Pca2₁)": {"mean_static_permittivity": {"r²SCAN+rVV10": 23.9, "r²SCAN": 24.4, "PBEsol": 25.1, "LDA": 24.3}, "static_permittivity_normal_to_the_film": {"r²SCAN+rVV10": 27.9, "r²SCAN": 28.2, "PBEsol": 28.7, "LDA": 28.6}, "static_permittivity_11_22_33": {"r²SCAN+rVV10": [19.8, 23.9, 27.9], "r²SCAN": [20.3, 24.6, 28.2], "PBEsol": [20.9, 25.6, 28.7], "LDA": [19.8, 24.4, 28.6]}, "mean_optical_permittivity": {"r²SCAN+rVV10": 4.99, "r²SCAN": 4.96, "PBEsol": 5.43, "LDA": 5.42}, "e33_C_per_m2": {"r²SCAN+rVV10": -0.92, "r²SCAN": -0.65, "PBEsol": -0.79, "LDA": -1.08}, "e31_C_per_m2": {"r²SCAN+rVV10": -0.42, "r²SCAN": -0.54, "PBEsol": -0.32, "LDA": 0.06}, "e32_C_per_m2": {"r²SCAN+rVV10": -1.97, "r²SCAN": -1.84, "PBEsol": -1.82, "LDA": -1.93}, "e15_C_per_m2": {"r²SCAN+rVV10": 0.03, "r²SCAN": 0.0, "PBEsol": 0.03, "LDA": 0.11}, "e24_C_per_m2": {"r²SCAN+rVV10": 0.84, "r²SCAN": 0.84, "PBEsol": 0.89, "LDA": 0.93}, "d33f_pm_per_V": {"r²SCAN+rVV10": -2.3, "r²SCAN": -1.62, "PBEsol": -2.04, "LDA": -2.63}, "C11_C22_C33_GPa": {"r²SCAN+rVV10": [421, 380, 401], "r²SCAN": [409, 383, 404], "PBEsol": [405, 370, 391], "LDA": [428, 388, 410]}, "C23_C13_C12_GPa": {"r²SCAN+rVV10": [144, 138, 196], "r²SCAN": [145, 132, 188], "PBEsol": [143, 137, 192], "LDA": [152, 153, 211]}, "C44_C55_C66_GPa": {"r²SCAN+rVV10": [85, 86, 128], "r²SCAN": [83, 83, 125], "PBEsol": [78, 81, 122], "LDA": [82, 86, 128]}, "gap_eV": {"r²SCAN+rVV10": 3.73, "r²SCAN": 3.8, "PBEsol": 3.33, "LDA": 3.31, "HSE06": 4.84}, "lattice_constants_A": {"r²SCAN+rVV10": [5.173, 4.974, 5.18], "r²SCAN": [5.189, 4.985, 5.192], "PBEsol": [5.159, 4.963, 5.17], "LDA": [5.115, 4.93, 5.134]}, "what_explains_them_in_r²SCAN+rVV10": {"angles_deg": [89.7, 89.9, 90.0], "volume_per_cation_site_A3": 33.32, "density_g_per_cm3": 6.353, "by_element": {"Er": {"coordination": 6.4, "bond_A": 2.234, "bader_charge_e": 2.19, "mean_born_charge_e": 3.96, "shift_against_O_pm_per_MV_per_cm": 1.31, "shift_against_O_pm_per_percent_of_strain": -1.3}, "Zr": {"coordination": 6.7, "bond_A": 2.129, "bader_charge_e": 2.68, "mean_born_charge_e": 5.35, "shift_against_O_pm_per_MV_per_cm": 0.94, "shift_against_O_pm_per_percent_of_strain": -0.82}, "O": {"coordination": 3.4, "bond_A": 2.131, "bader_charge_e": -1.35, "mean_born_charge_e": -2.67}}, "mean_stress_in_the_plane_GPa": -9.4, "anions'_mean_polar_shift_A": 0.284, "vacancies'_and_guest_anions'_sites": [{"what": "anion vacancy", "bonded_sites": ["Er", "Zr", "Zr"], "nearest_dopant_A": 2.0}], "effective_polar_frequency_per_cm": 313, "ions'_part_of_the_permittivity_33": {"linear": 22.9, "between fields of ±1 MV/cm": 22.9}, "with_the_ions_clamped": {"e33_C_per_m2": 0.65, "C33_GPa": 436}, "ions'_part_of_e33_C_per_m2": {"linear": -1.57, "between strains of ±0.5%": -1.57}}}, "tetragonal (P4₂/nmc)": {"orientation": "It has its fourfold axis in the film's plane.", "mean_static_permittivity": {"r²SCAN+rVV10": 34.5, "r²SCAN": 37.5, "PBEsol": 37.0, "LDA": 32.5}, "static_permittivity_normal_to_the_film": {"r²SCAN+rVV10": 43.5, "r²SCAN": 48.9, "PBEsol": 46.2, "LDA": 38.1}, "static_permittivity's_principal_values": {"r²SCAN+rVV10": [20.7, 38.5, 44.4], "r²SCAN": [20.5, 42.1, 49.9], "PBEsol": [22.3, 41.5, 47.3], "LDA": [22.8, 35.7, 39.0]}, "mean_optical_permittivity": {"r²SCAN+rVV10": 5.05, "r²SCAN": 5.03, "PBEsol": 5.52, "LDA": 5.52}, "gap_eV": {"r²SCAN+rVV10": 4.45, "r²SCAN": 4.47, "PBEsol": 3.89, "LDA": 3.85, "HSE06": 5.58}, "lattice_constants_A": {"r²SCAN+rVV10": [5.173, 4.974, 5.137], "r²SCAN": [5.189, 4.985, 5.15], "PBEsol": [5.159, 4.963, 5.123], "LDA": [5.115, 4.93, 5.079]}, "share_of_Hf_and_Zr_with_eight_bonds_of_those_that_vacancies_allow": {"r²SCAN+rVV10": 0.99, "r²SCAN": 0.99, "PBEsol": 0.99, "LDA": 0.99}, "what_explains_them_in_r²SCAN+rVV10": {"angles_deg": [90.3, 90.0, 90.0], "volume_per_cation_site_A3": 33.04, "density_g_per_cm3": 6.406, "by_element": {"Er": {"coordination": 7.7, "bond_A": 2.296, "bader_charge_e": 2.23, "mean_born_charge_e": 4.0, "shift_against_O_pm_per_MV_per_cm": 1.26}, "Zr": {"coordination": 6.9, "bond_A": 2.15, "bader_charge_e": 2.69, "mean_born_charge_e": 5.44, "shift_against_O_pm_per_MV_per_cm": 1.44}, "O": {"coordination": 3.5, "bond_A": 2.158, "bader_charge_e": -1.35, "mean_born_charge_e": -2.72}}, "mean_stress_in_the_plane_GPa": -6.5, "anions'_mean_tetragonal_shift_along_a_b_c_A": [0.21, 0.0, 0.05], "vacancies'_and_guest_anions'_sites": [{"what": "anion vacancy", "bonded_sites": ["Zr", "Zr", "Zr", "Zr"], "nearest_dopant_A": 4.0}], "effective_polar_frequency_per_cm": 252, "ions'_part_of_the_permittivity_33": {"linear": 38.3, "between fields of ±1 MV/cm": 38.4}}}, "monoclinic (P2₁/c)": {"orientation": "It has its long axis (when stress-free) along the film's normal and its twofold axis in the film's plane.", "mean_static_permittivity": {"r²SCAN+rVV10": 18.4, "r²SCAN": 18.7, "PBEsol": 19.1, "LDA": 18.2}, "static_permittivity_normal_to_the_film": {"r²SCAN+rVV10": 16.0, "r²SCAN": 16.2, "PBEsol": 16.5, "LDA": 15.7}, "static_permittivity's_principal_values": {"r²SCAN+rVV10": [15.8, 19.2, 20.1], "r²SCAN": [16.0, 19.6, 20.4], "PBEsol": [16.3, 20.0, 21.1], "LDA": [15.6, 18.9, 20.0]}, "mean_optical_permittivity": {"r²SCAN+rVV10": 4.83, "r²SCAN": 4.79, "PBEsol": 5.24, "LDA": 5.23}, "gap_eV": {"r²SCAN+rVV10": 4.03, "r²SCAN": 4.09, "PBEsol": 3.6, "LDA": 3.55, "HSE06": 5.16}, "lattice_constants_A": {"r²SCAN+rVV10": [5.173, 4.974, 5.393], "r²SCAN": [5.189, 4.985, 5.426], "PBEsol": [5.159, 4.963, 5.399], "LDA": [5.115, 4.93, 5.351]}, "what_explains_them_in_r²SCAN+rVV10": {"angles_deg": [97.8, 90.1, 90.0], "volume_per_cation_site_A3": 34.38, "density_g_per_cm3": 6.158, "by_element": {"Er": {"coordination": 6.8, "bond_A": 2.24, "bader_charge_e": 2.2, "mean_born_charge_e": 3.9, "shift_against_O_pm_per_MV_per_cm": 0.43}, "Zr": {"coordination": 6.5, "bond_A": 2.119, "bader_charge_e": 2.67, "mean_born_charge_e": 5.28, "shift_against_O_pm_per_MV_per_cm": 0.45}, "O": {"coordination": 3.4, "bond_A": 2.124, "bader_charge_e": -1.34, "mean_born_charge_e": -2.64}}, "mean_stress_in_the_plane_GPa": -9.6, "vacancies'_and_guest_anions'_sites": [{"what": "anion vacancy", "bonded_sites": ["Zr", "Zr", "Zr"], "nearest_dopant_A": 3.5}], "effective_polar_frequency_per_cm": 365, "ions'_part_of_the_permittivity_33": {"linear": 11.3, "between fields of ±1 MV/cm": 11.3}}}}, "changes": {"from": "ZrO2 with Er on 6.25% of the cation sites and compensating vacancies on 1.56% of the O sites, as a (001) film at 0% biaxial strain", "the polar phase's static permittivity normal to the film": {"r²SCAN+rVV10": -0.1, "r²SCAN": -0.5, "PBEsol": 0.0, "LDA": 1.2, "methods_agree_on_the_sign": "no"}, "the polar phase's e33, in C/m²": {"r²SCAN+rVV10": 0.57, "r²SCAN": 0.63, "PBEsol": 0.58, "LDA": 0.53, "methods_agree_on_the_sign": "yes"}, "the polar phase's d33 with its plane clamped, in pm/V": {"r²SCAN+rVV10": 1.74, "r²SCAN": 1.82, "PBEsol": 1.79, "LDA": 1.69, "methods_agree_on_the_sign": "yes"}, "the tetragonal phase's static permittivity normal to the film, with its fourfold axis in the film's plane": {"r²SCAN+rVV10": -15.7, "r²SCAN": -20.8, "PBEsol": -18.0, "LDA": -12.2, "methods_agree_on_the_sign": "yes"}, "the monoclinic phase's static permittivity normal to the film, with its long axis (when stress-free) along the film's normal and its twofold axis in the film's plane": {"r²SCAN+rVV10": -0.4, "r²SCAN": -0.6, "PBEsol": -0.5, "LDA": -0.3, "methods_agree_on_the_sign": "yes"}}, "r²SCAN+rVV10_structure_of_the_polar_phase": {"cell_A": [[10.347, 0.0, 0.0], [0.0, 9.947, 0.0], [0.013, 0.058, 10.36]], "fractional_positions": {"Er": "0.9871 0.9946 0.9966; 0.7652 0.4865 0.7403", "Zr": "0.9842 0.9900 0.5020; 0.0170 0.7573 0.7511; 0.0183 0.7595 0.2502; 0.9832 0.4906 0.9997; 0.9861 0.4893 0.4971; 0.0155 0.2592 0.7507; 0.0174 0.2602 0.2500; 0.7639 0.9858 0.7474; 0.7682 0.9932 0.2535; 0.7407 0.7673 0.0166; 0.7351 0.7596 0.4976; 0.7668 0.4906 0.2514; 0.7350 0.2593 0.0025; 0.7349 0.2554 0.4978; 0.4849 0.9917 0.9960; 0.4835 0.9936 0.4964; 0.4982 0.7634 0.7407; 0.5140 0.7595 0.2484; 0.4865 0.4893 0.0038; 0.4871 0.4872 0.5035; 0.5168 0.2569 0.7522; 0.5160 0.2595 0.2504; 0.2599 0.9930 0.7497; 0.2655 0.9915 0.2478; 0.2343 0.7583 0.0003; 0.2321 0.7585 0.4982; 0.2683 0.4880 0.7515; 0.2677 0.4907 0.2523; 0.2328 0.2622 0.0044; 0.2340 0.2585 0.5004", "O": "0.8600 0.8477 0.8730; 0.8801 0.8474 0.6249; 0.8706 0.8531 0.3769; 0.8787 0.8517 0.1327; 0.9270 0.5957 0.8245; 0.8207 0.5878 0.5514; 0.9379 0.5860 0.3117; 0.8120 0.5872 0.0642; 0.8734 0.3446 0.8770; 0.8831 0.3500 0.6215; 0.8686 0.3531 0.3741; 0.8820 0.3572 0.1263; 0.9322 0.0836 0.7988; 0.8110 0.0810 0.5632; 0.9352 0.0899 0.3219; 0.8115 0.0936 0.0781; 0.6175 0.8613 0.8714; 0.6267 0.8915 0.6230; 0.6170 0.8936 0.3744; 0.6311 0.9016 0.1256; 0.5838 0.6450 0.5963; 0.6846 0.6628 0.3173; 0.5705 0.6602 0.0689; 0.6177 0.3940 0.8766; 0.6278 0.3825 0.6192; 0.6194 0.3967 0.3742; 0.6322 0.3951 0.1268; 0.6794 0.1489 0.8281; 0.5659 0.1548 0.5723; 0.6818 0.1606 0.3209; 0.5612 0.1625 0.0682; 0.3631 0.8555 0.8716; 0.3773 0.8570 0.6191; 0.3668 0.8534 0.3713; 0.3855 0.8548 0.1205; 0.4477 0.5895 0.8245; 0.3268 0.5956 0.5770; 0.4361 0.5910 0.3260; 0.3198 0.5908 0.0733; 0.3698 0.3535 0.8757; 0.3822 0.3527 0.6260; 0.3707 0.3544 0.3774; 0.3809 0.3538 0.1274; 0.4348 0.0831 0.8142; 0.3145 0.0893 0.5682; 0.4347 0.0887 0.3177; 0.3170 0.0872 0.0647; 0.1204 0.8888 0.8686; 0.1309 0.8950 0.6222; 0.1183 0.8965 0.3748; 0.1376 0.8904 0.1274; 0.1875 0.6560 0.8191; 0.0696 0.6574 0.5707; 0.1849 0.6592 0.3222; 0.0642 0.6627 0.0664; 0.1198 0.3972 0.8757; 0.1343 0.3961 0.6263; 0.1207 0.3954 0.3750; 0.1329 0.4037 0.1267; 0.1815 0.1593 0.8249; 0.0656 0.1617 0.5673; 0.1870 0.1617 0.3192; 0.0705 0.1708 0.0767"}}, "notes_on_the_results": {"doubts": ["The methods disagree widely on the polar phase's e33, in C/m²: from -1.08 to -0.65."]}, "run_times": ["one phase's search with PET-MAD, and its r²SCAN+rVV10 relaxations in our DFT code, 6 runs (95 atoms): 466 to 1,562 s each on 8 vCPUs (AMD EPYC).", "one phase's r²SCAN+rVV10 relaxations in our DFT code as a clamped film, with starts and steps from PET-MAD, 3 runs (95 atoms): 236 to 452 s each on 8 vCPUs (AMD EPYC, Intel Xeon).", "r²SCAN+rVV10 relaxations and responses to fields and strains, for 3 phases, in our DFT code (95 atoms): 6,611 s on 16 vCPUs (Intel Xeon).", "the phases relaxed again in r²SCAN, in our DFT code, with steps from PET-MAD (95 atoms): 636 s on 8 vCPUs (Intel Xeon).", "r²SCAN relaxations and responses to fields and strains, for 3 phases, in our DFT code (95 atoms): 1,377 s on 16 vCPUs (AMD EPYC).", "the phases relaxed again in PBEsol, in our DFT code, with steps from PET-MAD (95 atoms): 440 s on 8 vCPUs (Intel Xeon).", "PBEsol relaxations and responses to fields and strains, for 3 phases, in our DFT code (95 atoms): 3,439 s on 16 vCPUs (Intel Xeon).", "the phases relaxed again in LDA, in our DFT code, with steps from PET-MAD (95 atoms): 165 s on 8 vCPUs (Intel Xeon).", "LDA relaxations and responses to fields and strains, for 3 phases, in our DFT code (95 atoms): 850 s on 16 vCPUs (AMD EPYC).", "HSE06 single points in our DFT code, with a search for lower electronic states (95 atoms): 25 s on one H100."]}